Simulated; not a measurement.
{"property": "segregation of a dopant, solute or vacancy to a planar fault", "host": "Re", "host_structure": "hcp", "fault": "I2 stacking fault on (0 0 0 1)", "guest": "Ru on a site of Re", "series": ["Guests on sites of Re at the I2 stacking fault on (0 0 0 1) in hcp Re"], "definition": "A segregation energy is that of the cell with the guest at a site, less that with it at the reference, 12.3 Å from the fault's middle. A negative one means that the fault binds the guest.", "method": "r²SCAN, with plane waves and PAW, in a fixed periodic cell of 144 sites, in which the faults lie 27 Å apart and the guest 9.6 Å from its images. The learned potential PET-MAD, which knows no charge, relaxed 15 starts, with the guest or its neighbours pushed off each site. r²SCAN relaxed every atom, from each ideal site, keeping each start's symmetry. The plane waves faded out smoothly about a cutoff of 450 eV, with Gaussian smearing of 0.2 eV, and energies are taken to zero width. It was relaxed on 4×4×1 k-points, and its energy is on 7×7×2. The DFT code's search for lower electronic states ran on each final structure, on the coarser mesh, and included magnetic ones. PBEsol and RPBE repeated the main sites as single points on r²SCAN's structures, at 360 and 360 eV. The structures were scaled by 0.997 for PBEsol and 1.009 for RPBE, which brings the pure host to that functional's own volume. There is no spin–orbit coupling, and no vibration or temperature. Neighbours are listed out to 3.34 Å, or to 1.22 times the nearest one's distance if that is more.", "known_errors": "No segregation energy has been checked directly. The changes that they imply in an intrinsic fault's energy missed their check against four measured alloys of Cu and Ag, with 5 to 10% of solute: all fell, as measured, but the median error was 75% (8 mJ/m²), and the three of Cu fell too far. Wider or longer cells, or denser k-meshes, moved the energies of ten substitutional solutes in nonmagnetic elemental metals by 0.005 eV (5%) on average, and at most by 0.02. Larger cells weren't tried in compounds. A search with three times the starts and no symmetry changed one of 13 cases drawn at random, none of them an interstitial, by over 0.01 eV. That was Ni in TiN, by 0.06, which can leave its site in several directions. A metal's expansion is an estimate, corrected by the finer mesh's stress and a guessed stiffness, and can differ by 0.05 Å from its relaxed structure's.", "segregation_energy_on_the_site_nearest_the_fault's_middle_eV": {"r2SCAN": 0.151, "PBEsol": 0.144, "RPBE": 0.136}, "agreement": "The methods agree on the sign. They span 0.015, or 10% of their mean size.", "lowest_site_near_the_fault": {"height_ang": -5.58, "segregation_energy_eV": {"r2SCAN": -0.019, "PBEsol": -0.016, "RPBE": -0.017}}, "sites": [{"height_ang": -1.11, "segregation_energy_eV": {"r2SCAN": 0.151, "PBEsol": 0.144, "RPBE": 0.136}, "r2SCAN": {"without_the_guest": {"stacking": "cubic", "neighbours_ang": "3 Re at 2.731, 9 Re at 2.759", "bader_charge_e": -0.03}, "neighbours_ang": "3 Re at 2.719, 9 Re at 2.743", "move_off_the_site_ang": 0.01, "bader_charge_e": -0.29, "segregation_on_the_coarser_mesh_eV": 0.161}}, {"height_ang": -3.36, "segregation_energy_eV": {"r2SCAN": 0.062, "PBEsol": 0.06, "RPBE": 0.055}, "r2SCAN": {"without_the_guest": {"stacking": "hexagonal", "neighbours_ang": "3 Re at 2.728, 9 Re at 2.759", "bader_charge_e": 0.03}, "neighbours_ang": "3 Re at 2.703, 3 Re at 2.741, 6 Re at 2.754", "move_off_the_site_ang": 0.0, "bader_charge_e": -0.26, "segregation_on_the_coarser_mesh_eV": 0.067}}, {"height_ang": -5.58, "segregation_energy_eV": {"r2SCAN": -0.019, "PBEsol": -0.016, "RPBE": -0.017}, "r2SCAN": {"without_the_guest": {"stacking": "hexagonal", "neighbours_ang": "3 Re at 2.728, 3 Re at 2.749, 6 Re at 2.759", "bader_charge_e": 0.0}, "neighbours_ang": "3 Re at 2.709, 1 Re at 2.733, 2 Re at 2.738, 6 Re at 2.750", "move_off_the_site_ang": 0.01, "bader_charge_e": -0.28, "segregation_on_the_coarser_mesh_eV": -0.016}}, {"height_ang": -10.04, "segregation_energy_eV": {"r2SCAN": -0.004}, "r2SCAN": {"without_the_guest": {"stacking": "hexagonal", "neighbours_ang": "3 Re at 2.735, 3 Re at 2.747, 6 Re at 2.759", "bader_charge_e": 0.0}, "neighbours_ang": "1 Re at 2.714, 2 Re at 2.719, 1 Re at 2.725, 2 Re at 2.731, 6 Re at 2.750", "move_off_the_site_ang": 0.0, "bader_charge_e": -0.28, "segregation_on_the_coarser_mesh_eV": -0.001}}, {"height_ang": -12.28, "role": "the reference", "stands_at_eV": 0.0, "r2SCAN": {"without_the_guest": {"stacking": "hexagonal", "neighbours_ang": "3 Re at 2.735, 3 Re at 2.747, 6 Re at 2.759", "bader_charge_e": 0.0}, "neighbours_ang": "1 Re at 2.713, 3 Re at 2.720, 2 Re at 2.729, 6 Re at 2.750", "move_off_the_site_ang": 0.0, "bader_charge_e": -0.28}}], "change_in_the_fault's_energy_for_each_percent_of_those_sites_mJ_per_m2": {"about": "It's an estimate for dilute guests spread at random, with no segregation. One part sums the energies on the 6 atomic planes of Re nearest the fault, and is uncertain by about 0.7, from the reference alone. The other is from the clean fault's energies in the DFT code under biaxial strains of ±2%, as each per cent changes the lattice by −0.029%, taken as alike along all axes.", "r2SCAN": 9.6, "its_parts": {"from_the_sites": 9.5, "from_the_lattice": 0.1}}, "relaxation_volume_at_the_reference_from_the_cell's_pressure_r2SCAN_ang3": -1.3, "clean_fault_r2SCAN": {"energy_mJ_per_m2": 201, "expansion_along_the_normal_ang": 0.01, "volume_for_each_site_ang3": 14.71}, "perfect_crystal_r2SCAN": {"space_group": "P6_3/mmc (194)", "unstrained_cell_to_which_the_indices_refer": {"a_ang": 2.759, "b_ang": 2.759, "c_ang": 4.461, "alpha": 90.0, "beta": 90.0, "gamma": 120.0}, "bulk_modulus_at_fixed_shape_and_sites_GPa": 387}, "structures_r2SCAN": {"about": "The atoms are those nearest the guest, in Å from it, with z along the fault's normal.", "cell_ang": [[8.276, -4.778, 0.0], [0.0, 9.557, 0.0], [-1.379, -0.796, 26.776]], "at_a_height_of_-1.11_ang": ["Ru 0.000 0.000 0.000", "Re 0.000 -1.581 2.211", "Re -1.369 0.791 2.211", "Re 1.371 0.792 2.211", "Re -1.372 -0.792 -2.237", "Re 1.368 2.376 0.001", "Re 2.742 -0.003 0.001", "Re 1.373 -2.374 0.002", "Re -1.369 2.376 0.002", "Re -1.374 -2.373 0.001", "Re -2.743 -0.003 0.001", "Re 0.003 1.589 -2.237", "Re 1.377 -0.792 -2.237", "Re -2.763 -1.595 2.225", "Re 2.764 -1.595 2.225", "Re 0.001 3.192 2.225", "Re 0.003 -3.193 -2.243", "Re -2.763 1.599 -2.243", "Re 2.769 1.599 -2.243", "Re -0.002 -0.001 -4.475", "Re -1.382 -0.798 4.471", "Re -0.002 1.593 4.474", "Re 1.378 -0.798 4.474", "Re -1.381 -3.978 2.222", "Re 1.382 -3.978 2.222", "Re -4.135 0.793 2.222", "Re -2.754 3.185 2.222", "Re -1.376 3.981 -2.242", "Re 2.760 -3.183 -2.242", "Re 4.139 -0.794 -2.242"], "at_the_reference": ["Ru 0.000 0.000 0.000", "Re 1.368 0.790 -2.206", "Re -0.005 -1.590 -2.206", "Re -1.380 0.791 -2.206", "Re 1.369 0.790 2.217", "Re -0.005 -1.591 2.218", "Re -1.380 0.791 2.218", "Re -1.365 -2.388 0.000", "Re 1.366 -2.387 0.000", "Re -2.750 0.012 0.000", "Re -1.384 2.376 0.000", "Re 1.386 2.377 0.000", "Re 2.751 0.012 0.000", "Re 2.758 -1.598 -2.227", "Re -0.005 3.188 -2.227", "Re 2.758 -1.598 2.237", "Re -0.005 3.188 2.237", "Re -2.769 -1.599 -2.227", "Re -2.768 -1.598 2.237", "Re 0.000 0.000 4.469", "Re 0.000 0.000 -4.473", "Re 2.750 3.181 -2.223", "Re 4.130 0.791 -2.223", "Re 1.374 -3.982 -2.224", "Re -2.762 3.181 -2.224", "Re 1.375 -3.982 2.233", "Re -2.761 3.182 2.233", "Re -1.384 -3.982 2.234", "Re -4.141 0.792 2.234", "Re -4.134 -2.386 0.001"]}, "run_times": ["r²SCAN relaxation of the perfect crystal, in the DFT code (2 atoms): 23 s on 8 vCPUs (AMD EPYC).", "r²SCAN relaxation of a fault, with single points of it and of the perfect crystal, in the DFT code (12 atoms): 305 s on 16 vCPUs (AMD EPYC).", "a search of a guest's sites and forms on the learned potential PET-MAD (144 atoms): 76 s on 16 vCPUs (AMD EPYC).", "r²SCAN runs of the wide cell without a guest, in the DFT code, 2 runs (144 atoms): 218 to 672 s each on 16 vCPUs (AMD EPYC, AMD EPYC 9755).", "r²SCAN relaxation and single point of a guest at one site, in the DFT code, 5 runs (144 atoms): 2,310 to 4,959 s each on 16 vCPUs (AMD EPYC, Intel Xeon).", "PBEsol search for the perfect crystal's volume, in the DFT code (2 atoms): 11 s on 8 vCPUs (AMD EPYC).", "PBEsol single points on r²SCAN's structures, in the DFT code, 4 runs (144 atoms): 1,607 to 2,098 s each on 16 vCPUs (AMD EPYC 9755, Intel Xeon).", "RPBE search for the perfect crystal's volume, in the DFT code (2 atoms): 14 s on 8 vCPUs (AMD EPYC).", "RPBE single points on r²SCAN's structures, in the DFT code, 4 runs (144 atoms): 1,058 to 1,475 s each on 16 vCPUs (Intel Xeon, Intel Xeon 6975P-C)."]}